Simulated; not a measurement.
{"formula": "C8H18N2O12Se2V2", "space_group": "P-1", "property": "electric field gradients and quadrupole couplings", "method": {"name": "r²SCAN+U+rVV10 (U = 1 eV on V)", "program": "dft", "known_error": "In our tests on 74 crystals, none a known magnet or with a U, 83 quadrupole couplings lay typically 10% from the measured ones, but small ones can be far off, and in four salts with nearly degenerate d orbitals Fe's Mössbauer splittings were mostly 1.6 to 3 times too large."}, "notes": ["The gradients are for atoms at rest. Vzz is the tensor's principal value of largest size. A coupling is the size of eQVzz/h, for the isotope's tabulated quadrupole moment Q (Stone, IAEA, INDC(NDS)-0833, 2021). A site's number counts its element's sites in the structure's order.", "The gradients are those of the magnetic state, whose order, uneven filling of the orbitals or slight distortion can give a site a gradient or an asymmetry that the structure's symmetry forbids. Where it makes a site's atoms differ, the largest is given. An NQR line leaves out the hyperfine field of that order, which would split it.", "Our tests had no ²H, and no ¹⁴N in a molecule. Where water or a CH₃, NH₃ or NH₄ group turns, a measured coupling is an average, and can be far smaller.", "The remaining notes are on the crystal's structure and ground state.", "r²SCAN+U+rVV10 can choose the wrong magnetic order, or give one to a crystal that really has none.", "A U can give moments to a compound with one d electron that really has none, as it does the metal SrVO₃, and VO₂, whose ions really pair."], "caution": "Some of these results are doubtful; see the notes after them.", "structure": {"cell": {"a": 6.26, "b": 8.303, "c": 9.215, "alpha": 91.53, "beta": 105.66, "gamma": 107.88}, "sites": [["N", "2i", 0.0326, 0.0472, 0.2085], ["H", "2i", 0.0355, 0.8412, 0.0723], ["H", "2i", 0.0328, 0.1726, 0.1947], ["H", "2i", 0.18, 0.1783, 0.7375], ["H", "2i", 0.2264, 0.9854, 0.6808], ["H", "2i", 0.2622, 0.0388, 0.0827], ["H", "2i", 0.1932, 0.1217, 0.4414], ["H", "2i", 0.2373, 0.9365, 0.3684], ["H", "2i", 0.3356, 0.074, 0.8744], ["H", "2i", 0.3918, 0.1458, 0.331], ["V", "2i", 0.2496, 0.604, 0.8093], ["C", "2i", 0.0537, 0.5926, 0.4863], ["C", "2i", 0.0763, 0.9789, 0.0715], ["C", "2i", 0.1953, 0.0562, 0.7696], ["C", "2i", 0.2296, 0.0635, 0.3474], ["O", "2i", -0.0039, 0.6279, 0.3539], ["O", "2i", 0.0671, 0.3777, 0.1979], ["O", "2i", 0.1925, 0.6943, 0.6011], ["O", "2i", 0.227, 0.4454, 0.9648], ["O", "2i", 0.3979, 0.785, 0.9093], ["O", "2i", 0.4883, 0.5283, 0.7533], ["Se", "2i", 0.2823, 0.5289, 0.1482]], "relaxed_in": "r²SCAN+U+rVV10 (U = 1 eV on V)", "starting_structure": "a measured one from the Crystallography Open Database"}, "values": {"sites": {"N": {"Vzz_1e21_V_per_m2": -3.31, "asymmetry": 0.17, "isotope": "14N", "quadrupole_coupling_size_MHz": 1.63, "highest_NQR_line_MHz": 1.29}, "H1": {"Vzz_1e21_V_per_m2": 2.56, "asymmetry": 0.09, "isotope": "2H", "quadrupole_coupling_size_MHz": 0.177, "highest_NQR_line_MHz": 0.136}, "H2": {"Vzz_1e21_V_per_m2": 2.04, "asymmetry": 0.04, "isotope": "2H", "quadrupole_coupling_size_MHz": 0.141, "highest_NQR_line_MHz": 0.107}, "H3": {"Vzz_1e21_V_per_m2": 2.64, "asymmetry": 0.09, "isotope": "2H", "quadrupole_coupling_size_MHz": 0.182, "highest_NQR_line_MHz": 0.141}, "H4": {"Vzz_1e21_V_per_m2": 2.72, "asymmetry": 0.09, "isotope": "2H", "quadrupole_coupling_size_MHz": 0.188, "highest_NQR_line_MHz": 0.145}, "H5": {"Vzz_1e21_V_per_m2": 2.51, "asymmetry": 0.1, "isotope": "2H", "quadrupole_coupling_size_MHz": 0.173, "highest_NQR_line_MHz": 0.134}, "H6": {"Vzz_1e21_V_per_m2": 2.76, "asymmetry": 0.09, "isotope": "2H", "quadrupole_coupling_size_MHz": 0.19, "highest_NQR_line_MHz": 0.147}, "H7": {"Vzz_1e21_V_per_m2": 2.67, "asymmetry": 0.08, "isotope": "2H", "quadrupole_coupling_size_MHz": 0.184, "highest_NQR_line_MHz": 0.142}, "H8": {"Vzz_1e21_V_per_m2": 2.66, "asymmetry": 0.12, "isotope": "2H", "quadrupole_coupling_size_MHz": 0.184, "highest_NQR_line_MHz": 0.143}, "H9": {"Vzz_1e21_V_per_m2": 2.68, "asymmetry": 0.08, "isotope": "2H", "quadrupole_coupling_size_MHz": 0.185, "highest_NQR_line_MHz": 0.143}, "V": {"Vzz_1e21_V_per_m2": 3.38, "asymmetry": 0.24, "Vzz_axis": "at 13° to its shortest bond (to O)", "isotope": "51V", "quadrupole_coupling_size_MHz": 4.25, "highest_NQR_line_MHz": 0.906}, "C1": {"Vzz_1e21_V_per_m2": 3.53, "asymmetry": 0.33}, "C2": {"Vzz_1e21_V_per_m2": 3.75, "asymmetry": 0.47}, "C3": {"Vzz_1e21_V_per_m2": 4.25, "asymmetry": 0.11}, "C4": {"Vzz_1e21_V_per_m2": 3.93, "asymmetry": 0.14}, "O1": {"Vzz_1e21_V_per_m2": -11.6, "asymmetry": 0.51, "isotope": "17O", "quadrupole_coupling_size_MHz": 7.2, "highest_NQR_line_MHz": 2.07}, "O2": {"Vzz_1e21_V_per_m2": 13.8, "asymmetry": 0.38, "isotope": "17O", "quadrupole_coupling_size_MHz": 8.55, "highest_NQR_line_MHz": 2.5}, "O3": {"Vzz_1e21_V_per_m2": -9.95, "asymmetry": 0.9, "isotope": "17O", "quadrupole_coupling_size_MHz": 6.16, "highest_NQR_line_MHz": 1.66}, "O4": {"Vzz_1e21_V_per_m2": 13.4, "asymmetry": 0.29, "isotope": "17O", "quadrupole_coupling_size_MHz": 8.33, "highest_NQR_line_MHz": 2.46}, "O5": {"Vzz_1e21_V_per_m2": -2.98, "asymmetry": 0.51, "isotope": "17O", "quadrupole_coupling_size_MHz": 1.84, "highest_NQR_line_MHz": 0.529}, "O6": {"Vzz_1e21_V_per_m2": 14.3, "asymmetry": 0.26, "isotope": "17O", "quadrupole_coupling_size_MHz": 8.85, "highest_NQR_line_MHz": 2.62}, "Se": {"Vzz_1e21_V_per_m2": -34.4, "asymmetry": 0.1}}}, "ground_state": {"method": "r²SCAN+U+rVV10", "program": "dft", "energy_above_hull_meV_per_atom": 220, "magnetic_order": "antiferromagnetic"}, "notes_on_the_results": {"notes": ["By Löwdin's projections, V's d orbitals hold 3.23 electrons, and dxy + dx²−y² − (dxz + dyz)/2 − dz² is +0.29, with z along the axis of Vzz. These counts move charge from anions to cations, so they compare only between sites with like neighbours, and to about 0.03 electron. A positive imbalance makes Vzz more positive, but uneven p orbitals, which aren't counted, often outweigh it.", "Where the asymmetry is near 1, Vzz's sign and axis say little.", "The remaining notes are on the crystal's structure and ground state.", "The electrons with a U may settle in several states, and this is the lowest that a search found in this cell."]}, "run_times": {"this_property": ["r²SCAN+U+rVV10 single point with electric field gradients (44 atoms, 96 k-points, spin-polarised): 2.2 min on 16 vCPUs (AMD EPYC).", "r²SCAN+U+rVV10 single point (44 atoms, 96 k-points, spin-polarised): 3.1 min on 16 vCPUs (AMD EPYC).", "Together these used 85 vCPU-minutes."]}}